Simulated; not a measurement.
{"formula": "CaAgZn11", "space_group": "C2/m", "property": "orbital make-up of the electronic states", "method": {"name": "r²SCAN, with Löwdin's projections of the states", "program": "our DFT code", "known_error": "In our tests on 61 crystals, our DFT code and VASP agreed within 0.05 eV on a centre and 1 point on a share nine times in ten, but another choice of orbitals often changes a share by 10 to 60% of itself, and typically moves a centre by 0.1 eV, or by 0.3 for an early metal's d and 0.7 for a metal's p."}, "notes": ["Our DFT code projects the states on free atoms' orbitals, made orthogonal by Löwdin's method, and our own script averages over energy, so counts and shares are approximate.", "A shell's centre is the mean energy of the middle 80% of its filled states, over all its element's atoms, and its marks are the means around their 10% and 90% points. Its count includes its share of the bonds, so a formally empty shell has one too.", "In our tests against measurement (in arXiv:1505.05245 and arXiv:2007.11150), r²SCAN put the d states of Zn and Cd 1.6 to 3.2 eV too high.", "Energies are from the Fermi level, and states are counted down to −12 eV, or −17 for Zn 3d. A shell may have gaps between its marks, so its centre is a mean and needn't be a level. Weight in a distant band can pull a mark far out, and the centre too.", "Densities of states are of both spins, and are converged to about 5%, except beside narrow peaks and in dips. Those at the Fermi level are averaged over about 0.1 eV, so beside a steep edge they take in its tail.", "The empty d shell of Ca is projected on for the shares, and not for the counts.", "The d shell of Ca is wide enough to take in part of the neighbours' states, so its weight at the Fermi level can be too high."], "caution": "Some of these results are doubtful; see the notes after them.", "values": {"filled_shells": {"Ag 4d": {"electrons_per_atom": 9.8, "centre_eV": -5.67, "lower_mark_eV": -7.3, "upper_mark_eV": -4.7}, "Zn 3d": {"electrons_per_atom": 10.0, "centre_eV": -7.68, "lower_mark_eV": -8.4, "upper_mark_eV": -7.1}}, "states_at_the_fermi_level_per_eV_per_atom": 0.34, "mean_states_per_eV_per_atom_in_ranges_from_the_fermi_level": {"−1.5 to 0 eV": 0.32, "−0.3 to 0 eV": 0.35, "0 to 0.3 eV": 0.28, "0 to 1.5 eV": 0.22}, "shares_at_the_fermi_level_percent": {"Ca 3d": 19, "Zn 3d": 2, "Ag 4d": 1, "the rest": 78}, "states_at_the_fermi_level_per_eV_per_atom_of_its_element": {"Ca 3d": 0.85, "Ag 4d": 0.054, "Zn 3d": 0.008}}, "structure": {"cell": {"a": 5.166, "b": 12.65, "c": 6.761, "beta": 112.12}, "sites": [["Ca", "2a", 0, 0, 0], ["Ag", "2c", 0, 0, 0.5], ["Zn", "2d", 0, 0.5, 0.5], ["Zn", "4e", 0.25, 0.25, 0], ["Zn", "8j", 0.1027, 0.3876, 0.2184], ["Zn", "8j", 0.1836, 0.179, 0.354]], "relaxed_in": "r²SCAN", "starting_structure": "a calculated one from the Alexandria database"}, "ground_state": {"method": "r²SCAN", "program": "our DFT code", "energy_above_hull_meV_per_atom": 57, "magnetic_order": "none"}, "notes_on_the_results": {"notes": ["Within 1.5 eV of the Fermi level the density of states, per eV and atom and averaged over about 0.1 eV, is highest (0.37) at −0.10 eV. Within 1.5 eV of the Fermi level it is lowest (0.20) at +0.70 eV.", "The rest of the states lies in shells that aren't named, such as most elements' outer s, or in no orbital, as between the atoms. At the Fermi level it is so large that the named shells are a poor description. Most metals' empty p shells aren't projected on, so their neighbours' counts and shares take in part of that weight."]}, "run_times": {"this_property": ["Our DFT code, r²SCAN single point with density of states, 2 runs (13 atoms, 384 k-points, 2,475-point k-mesh for the density of states): 73 to 76 s each on 16 vCPUs (AMD EPYC).", "Of these, the runs added for the analysis of the shells (methods run: r²SCAN) used 19 vCPU-minutes.", "Of these, the runs added for the analysis of the Fermi level (methods run: r²SCAN) used 20 vCPU-minutes.", "A calculation may also rest on runs that weren't added for it."]}}